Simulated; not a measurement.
{"formula": "Ca3Si2O7", "space_group": "Ima2", "property": "surface energy and band edges", "of": {"face": "(1 0 1)", "terminations": ["Ca, with O at 0.53 Å and Ca at 1.45 Å beneath it as cut", "CaO, with O at 0.73 Å beneath it as cut"]}, "method": {"name": "r²SCAN on a slab", "program": "dft"}, "notes": ["The cut isn't flat, but goes round some atoms.", "The cut breaks 15.9 Ca–O (2.25 to 2.43 Å) bonds per nm², for the two new faces together.", "The slab's two sides differ, so its energy and stress are their means, and any pair of numbers is in the order of the terminations.", "The slab is bare and stoichiometric. A learned potential (PET-OMat) chose its cut.", "The remaining notes are on the crystal's structure and ground state.", "The gap in r²SCAN is typically 20 to 30% too narrow, by our tests."], "caution": "Some of these results are doubtful; see the notes after them.", "values": {"mean_surface_energy_J_per_m2": null, "ionisation_energy_eV": null, "electron_affinity_eV": null}, "structure": {"cell": {"a": 21.97, "b": 5.084, "c": 11.436}, "sites": [["Ca", "4a", 0, 0, 0], ["Ca", "4b", 0.25, 0.0011, 0.2984], ["Ca", "8c", 0.1043, 0.5031, 0.23], ["Ca", "8c", 0.1682, 0.5032, 0.5231], ["Si", "4a", 0, 0, 0.2527], ["Si", "4b", 0.25, 0.5728, 0.1092], ["Si", "8c", 0.1004, 0.0588, 0.4204], ["O", "4b", 0.25, 0.2473, 0.6095], ["O", "4b", 0.25, 0.7078, 0.9779], ["O", "8c", 0.041, 0.1878, 0.3429], ["O", "8c", 0.0419, 0.6788, 0.6716], ["O", "8c", 0.0917, 0.1931, 0.5476], ["O", "8c", 0.0962, 0.7426, 0.4156], ["O", "8c", 0.1589, 0.1983, 0.3584], ["O", "8c", 0.1912, 0.7032, 0.176]], "relaxed_in": "r²SCAN", "starting_structure": "a measured one from the Crystallography Open Database", "slab": {"atoms": 144, "thickness_A": 30.4, "surface_cell": {"a": 5.08, "b": 12.64, "gamma": 78.4}}}, "ground_state": {"method": "r²SCAN", "program": "dft", "energy_above_hull_meV_per_atom": 1, "magnetic_order": "none"}, "notes_on_the_results": {"notes": ["As cut, the slab has an electric field inside, from a polar cut or from charge that passes between its sides, and it wasn't relaxed. Another termination of this face needn't have one. Such a field tilts a slab's levels, and makes its energy depend on its thickness. So its figures are unreliable, and none is given as a value."], "on_the_method": {"known_error": "None applies, since it gives no value."}}, "run_times": {"this_property": ["The learned potential PET-OMat, first guess at the structure, which DFT may not use (48 atoms): 8 s on 4 vCPUs (Intel Xeon).", "The learned potential PET-OMat, screening and relaxations of candidate slabs, 6 runs: from 2.2 min (at most 128 atoms, 1 face) to 9.0 min (at most 200 atoms, 8 faces) on 16 vCPUs (Intel Xeon), summing to 25 min.", "r²SCAN single point, 21 runs: from 26 s (48 atoms, 28 k-points) to 16 min (144 atoms, 55 k-points, cell with vacuum) on 16 vCPUs, summing to 97 min.", "r²SCAN single point (240 atoms, 20 k-points, cell with vacuum): 12 min on 32 vCPUs (AMD EPYC).", "r²SCAN single point, 3 runs (48 atoms): from 55 s (16 k-points) to 85 s (24 k-points) on 4 vCPUs (AMD EPYC), summing to 3.5 min.", "r²SCAN relaxation in a fixed cell, 2 runs (4 k-points, cell with vacuum, 11 steps): 1.7 min (96 atoms) and 4.5 min (192 atoms) on 16 vCPUs (AMD EPYC).", "r²SCAN single point with band energies (192 atoms, 4 k-points, bands at 14 k-points, cell with vacuum): 6.8 min on 16 vCPUs (AMD EPYC).", "r²SCAN single point with band energies (48 atoms, 15 k-points, bands at 1 k-point): 45 s on 4 vCPUs (AMD EPYC).", "HSE06 single point with band energies (48 atoms, 15 k-points, bands at 2 k-points): 95 s on 16 vCPUs (Intel Xeon).", "HSE06 single point (96 atoms, 4 k-points, cell with vacuum): 46 min on 32 vCPUs (AMD EPYC).", "Together these used 68 vCPU-hours.", "These runs were for 7 cuts of its faces together."]}}